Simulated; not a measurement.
{"formula": "MgZr4Ag", "space_group": "P4/mmm", "property": "orbital make-up of the electronic states", "method": {"name": "r²SCAN, with Löwdin's projections of the states", "program": "our DFT code", "known_error": "In our tests on 61 crystals, our DFT code and VASP agreed within 0.05 eV on a centre and 1 point on a share nine times in ten, but another choice of orbitals often changes a share by 10 to 60% of itself, and typically moves a centre by 0.1 eV, or by 0.3 for an early metal's d and 0.7 for a metal's p."}, "notes": ["Our DFT code projects the states on free atoms' orbitals, made orthogonal by Löwdin's method, and our own script averages over energy, so counts and shares are approximate.", "A shell's centre is the mean energy of the middle 80% of its filled states, over all its element's atoms, and its marks are the means around their 10% and 90% points. Its count includes its share of the bonds, so a formally empty shell has one too.", "Energies are from the Fermi level, and states are counted down to −12 eV, or −17 for Zr 4d. A shell may have gaps between its marks, so its centre is a mean and needn't be a level. Weight in a distant band can pull a mark far out, and the centre too.", "Densities of states are of both spins, and are converged to about 5%, except beside narrow peaks and in dips. Those at the Fermi level are averaged over about 0.1 eV, so beside a steep edge they take in its tail.", "The rest of the states lies in shells that aren't named, such as most elements' outer s, or in no orbital, as between the atoms. Most metals' empty p shells aren't projected on, so their neighbours' counts and shares take in part of that weight."], "values": {"filled_shells": {"Zr 4d": {"electrons_per_atom": 3.2, "centre_eV": -1.5, "lower_mark_eV": -3.2, "upper_mark_eV": -0.4}, "Ag 4d": {"electrons_per_atom": 9.7, "centre_eV": -5.45, "lower_mark_eV": -5.9, "upper_mark_eV": -4.5}}, "states_at_the_fermi_level_per_eV_per_atom": 0.78, "mean_states_per_eV_per_atom_in_ranges_from_the_fermi_level": {"−1.5 to 0 eV": 0.93, "−0.3 to 0 eV": 0.69, "0 to 0.3 eV": 0.97, "0 to 1.5 eV": 0.98}, "shares_at_the_fermi_level_percent": {"Zr 4d": 74, "Ag 4d": 1, "the rest": 26}, "states_at_the_fermi_level_per_eV_per_atom_of_its_element": {"Zr 4d": 0.86, "Ag 4d": 0.036}}, "structure": {"cell": {"a": 3.165, "c": 13.353}, "sites": [["Mg", "1a", 0, 0, 0], ["Zr", "2g", 0, 0, 0.3474], ["Zr", "2h", 0.5, 0.5, 0.1836], ["Ag", "1d", 0.5, 0.5, 0.5]], "relaxed_in": "r²SCAN", "starting_structure": "a calculated one from the Alexandria database"}, "ground_state": {"method": "r²SCAN", "program": "our DFT code", "energy_above_hull_meV_per_atom": 33, "magnetic_order": "none"}, "notes_on_the_results": {"notes": ["Within 1.5 eV of the Fermi level the density of states, per eV and atom and averaged over about 0.1 eV, is highest (1.26) at −1.40 eV. It stays above half of that from −2.63 to −0.53 eV, which reaches beyond those 1.5 eV. Within 1.5 eV of the Fermi level it is lowest (0.59) at −0.25 eV."]}, "run_times": {"this_property": ["Our DFT code, r²SCAN single point with density of states (6 atoms, 363 k-points, 2,205-point k-mesh for the density of states): 33 s on 4 vCPUs (AMD EPYC)."]}}